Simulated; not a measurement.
{"material": "an amorphous solid of 20.0% As, 80.0% Se by atoms", "nominal_atomic_percent": {"As": 20.0, "Se": 80.0}, "how_its_cells_were_made": "A learned potential (a NEP) cooled 6 melts of about 100 atoms (starting temperature 1200 K) at 0.7 K/ps, under 0.3 GPa, and another, PET-MAD, annealed them. VASP, in r²SCAN+rVV10 without spin, then relaxed each glass's atoms and volume at 0 K. The melts were cooled under a load, which was chosen to bring six trial glasses near their measured densities. So fast a quench leaves more disorder than a real glass has, and the composition may really crystallise or unmix.", "cell": "Number 4 of 6. One cell's values scatter about the glass's.", "atoms_in_the_cell": {"As": 20, "Se": 80}, "structure": {"method": "A learned potential's quench, last relaxed in r²SCAN+rVV10 by our DFT code.", "cubic_cell_side_angstrom": 14.448, "positions_angstrom": {"As": [[9.68, 2.56, 6.45], [11.14, 12.97, 6.23], [2.14, 6.55, 2.5], [5.9, 12.11, 2.32], [5.61, 4.37, 2.82], [2.98, 7.12, 9.13], [6.16, 5.86, 10.45], [7.53, 8.9, 8.5], [13.65, 10.65, 7.57], [1.08, 3.05, 1.92], [12.17, 10.03, 3.98], [5.18, 8.63, 2.6], [9.16, 7.94, 12.28], [11.66, 8.23, 0.55], [7.73, 9.47, 0.23], [6.08, 2.38, 6.33], [2.98, 0.65, 6.49], [8.76, 5.66, 2.91], [12.47, 13.27, 2.83], [14.37, 2.43, 12.4]], "Se": [[1.05, 9.9, 3.25], [14.08, 8.81, 4.82], [7.31, 4.63, 4.53], [9.84, 9.53, 9.26], [6.83, 5.92, 1.43], [3.29, 12.89, 7.38], [14.3, 12.52, 6.11], [9.9, 3.72, 1.91], [8.53, 1.98, 2.69], [2.11, 0.94, 10.59], [3.93, 7.19, 4.04], [13.94, 6.45, 8.06], [7.75, 11.27, 3.7], [3.88, 1.95, 11.87], [0.74, 8.54, 14.1], [2.08, 11.93, 5.62], [12.11, 13.93, 12.94], [9.57, 5.76, 9.37], [4.09, 10.78, 3.14], [0.1, 10.27, 1.12], [1.86, 4.45, 3.72], [13.52, 12.33, 9.27], [14.41, 4.82, 0.63], [6.15, 11.05, 10.59], [10.32, 4.87, 6.02], [6.43, 9.88, 5.18], [10.72, 10.6, 5.79], [3.26, 12.94, 12.26], [4.91, 7.25, 7.67], [3.51, 5.99, 0.59], [11.28, 12.02, 1.07], [13.78, 12.26, 12.75], [8.63, 0.24, 14.21], [10.59, 14.03, 4.13], [6.25, 10.9, 8.22], [7.54, 14.12, 12.2], [5.98, 11.1, 0.08], [10.55, 7.53, 8.21], [9.42, 10.21, 13.07], [7.82, 2.65, 7.99], [6.57, 3.69, 11.46], [12.76, 0.8, 1.47], [3.16, 2.06, 14.09], [9.07, 0.29, 10.54], [10.76, 8.08, 3.66], [13.01, 1.44, 7.23], [2.52, 12.87, 0.12], [13.15, 7.64, 13.21], [12.85, 10.93, 11.09], [13.81, 1.99, 3.25], [4.04, 0.1, 0.7], [6.45, 2.33, 1.69], [1.71, 2.86, 9.3], [4.35, 0.59, 4.46], [14.4, 8.25, 9.49], [8.92, 13.07, 7.21], [7.92, 8.35, 6.15], [9.94, 6.75, 14.31], [4.52, 1.63, 8.04], [8.27, 4.09, 13.01], [1.73, 5.72, 7.57], [12.05, 3.88, 4.69], [13.74, 3.48, 6.33], [6.49, 0.22, 5.34], [1.33, 9.65, 8.16], [4.4, 9.67, 11.28], [9.07, 12.74, 1.05], [9.65, 12.72, 9.43], [6.84, 7.99, 12.96], [6.21, 5.32, 8.06], [14.35, 3.92, 10.52], [11.24, 5.33, 11.05], [11.08, 2.09, 8.39], [12.8, 3.67, 13.82], [10.19, 3.39, 11.81], [12.74, 1.04, 11.29], [2.52, 11.13, 11.06], [3.95, 8.29, 0.47], [12.26, 6.77, 2.4], [3.8, 5.62, 10.82]]}}, "density": {"method": "The volume that VASP's r²SCAN+rVV10 gave after the learned potential's quench.", "known_error": "It was about 4% under the measured density in 32 chalcogenide glasses and films.", "g_per_cm3": 4.3}, "thermal_conductivity": {"method": "Calculated by the harmonic theory of Allen and Feldman, in r²SCAN+rVV10 without spin, by our plane-wave PAW DFT code. That relaxed the cell's atoms again at its volume, to 0.003 eV/Å, and found its force constants by perturbation theory, at 300 eV and Γ. They were interpolated to 4×4×4 wavevectors, with the long-ranged forces of the Born charges. A mode's diffusivity sums its couplings to the others by the heat flux, and we gave that sum's delta function a Gaussian's standard deviation of 0.36 meV, which is four spacings of the lower half of the modes. The modes have Bose–Einstein statistics, and the structure is frozen at every temperature. Anharmonicity, the long free paths of sound waves, any electrons' heat and a film's interfaces are left out.", "known_error": "It usually reads low, and it failed its check on changes. For about 35 chalcogenide glasses and films at room temperature, it gave a median of about 0.75 of the measured value, and 0.6 to 1.15 for eight in ten. Most bulk selenides read about 0.7, as did Ge₂Sb₂Te₅, the best-measured film, while one laboratory's films and two Te-rich glasses mostly read high. It followed the changes among bulk Ge–Ga–Se glasses, but among like tellurides it did worse than assuming none. Other temperatures are unchecked, and many such glasses soften or crystallise below 600 K.", "at_300_k_w_per_m_k": 0.132, "along_x_y_and_z_at_300_k_w_per_m_k": [0.136, 0.128, 0.133], "by_temperature_w_per_m_k": {"100 K": 0.12, "150 K": 0.127, "200 K": 0.13, "250 K": 0.131, "300 K": 0.132, "400 K": 0.133, "500 K": 0.134, "600 K": 0.134}}, "dielectric_response": {"method": "Perturbation theory in r²SCAN+rVV10 by our DFT code, on one shifted k-point, with the ions' part from the harmonic modes at Γ. One soft mode can dominate that part in a cell.", "known_error": "These weren't checked against measurements, and defect levels in a quenched cell's gap can inflate them. In 99 chalcogenide cells the electronic constant was a median 6% above that of a method in VASP, and the static one 9%.", "electronic_dielectric_constant": 7.69, "static_dielectric_constant": 9.85, "mean_born_charges_e": {"As": 1.66, "Se": -0.41}}, "run_times": ["r²SCAN+rVV10 relaxation, perturbation theory with a field and Allen–Feldman sums in our DFT code (100 atoms): 1,181 s on 16 vCPUs (AMD EPYC)."]}